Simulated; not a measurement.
{"formula": "LaFeWO6", "space_group": "Pc", "property": "altermagnetism and spin splitting", "method": {"name": "r²SCAN+U (U = 2.5 eV on Fe and 3 eV on W)", "program": "dft", "known_error": "Its classing of a given order agreed with a second analysis for all 137 antiferromagnets in our tests, so it is as sure as the calculated order and structure."}, "notes": ["The values leave out spin–orbit coupling.", "The remaining notes are on the crystal's structure and ground state.", "In our tests on oxides, the gap in r²SCAN with a U missed measured ones by 0.5 eV on average, and was about as often too wide as too narrow.", "r²SCAN+U can choose the wrong magnetic order, or give one to a crystal that really has none."], "structure": {"cell": {"a": 5.471, "b": 5.506, "c": 9.476, "beta": 125.25}, "sites": [["La", "2a", 0, 0.2226, 0], ["Fe", "2a", 0.2465, 0.2531, 0.7495], ["W", "2a", 0.7444, 0.2577, 0.25], ["O", "2a", 0.0251, 0.0243, 0.2733], ["O", "2a", 0.4365, 0.4691, 0.2135], ["O", "2a", 0.4831, 0.0071, 0.7191], ["O", "2a", 0.5638, 0.2574, 0.0038], ["O", "2a", 0.9342, 0.2438, 0.4911], ["O", "2a", 0.9882, 0.4756, 0.7796]], "relaxed_in": "r²SCAN+U (U = 2.5 eV on Fe and 3 eV on W)", "starting_structure": "a calculated one from the Alexandria database"}, "values": {"is_altermagnet": false, "largest_spin_moment_within_a_sphere_μB": 4.0, "best_other_order_less_best_altermagnet_meV_per_magnetic_atom": -19}, "ground_state": {"method": "r²SCAN+U", "program": "dft", "energy_above_hull_meV_per_atom": 116, "magnetic_order": "antiferromagnetic"}, "notes_on_the_results": {"notes": ["In the calculated order, spins are opposed in 1/3 of the Fe–Fe pairs at 5.47 Å and in 2/3 at 5.50 Å. The real crystal's pattern can be another.", "It isn't an altermagnet, since a translation takes one spin's atoms to the other's, which makes the two spins' bands the same at every k-point. Of the orders that were searched, the best altermagnet lies 19 meV per Fe higher. That compares the best order of each sort on the structure and k-points of the search's rougher runs, and so leaves out what each gains by relaxing."]}}